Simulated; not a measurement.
{"formula": "BaNi2V2O8", "space_group": "R-3", "property": "infrared spectrum", "method": {"name": "PBEsol+U (U = 6.2 eV on Ni and 2.4 eV on V), from the harmonic vibrations at Γ and the Born charges", "program": "dft", "known_error": "In our tests of r²SCAN on 200 measured infrared and Raman lines of 41 crystals, half of the frequencies were within 1.6% and nine in ten within 7%, soft ones worst, but no intensity was compared with a measurement; none of those tests was in PBEsol+U."}, "notes": ["By symmetry, the optical modes are 6Ag + 6Eg, seen in Raman spectra alone; and 6Au + 6Eu, seen in infrared spectra alone.", "The lines are at their harmonic, transverse frequencies. Stability away from Γ wasn't calculated. Only some are described one by one, mostly the strongest. Intensities are areas, averaged over directions and for a mole of the formula as it's written. A relative one has the largest as 100, and is null where symmetry forbids the line. Brackets give the direction of the field that is absorbed. Only the main shares of the kinetic energy are given. A line with no motion named may still stretch bonds.", "The remaining notes are on the crystal's structure and ground state.", "In our tests on oxides of divalent Mn or Ni, the gap in r²SCAN with a U was mostly too narrow, by up to 1.8 eV.", "r²SCAN+U can choose the wrong magnetic order, or give one to a crystal that really has none."], "caution": "Some of these results are doubtful; see the notes after them.", "values": {"infrared_active_lines": 12, "strongest_line_cm-1": 728, "its_intensity_km_per_mol": 5286, "total_intensity_km_per_mol": 9261, "highest_polar_longitudinal_frequency_cm-1": 945, "lines": [{"frequency_cm-1": 81, "symmetry": "Eu (⊥ c)", "relative_intensity": 3, "raman_active": false, "kinetic_energy": "Ba 71%"}, {"frequency_cm-1": 90, "symmetry": "Au (∥ c)", "relative_intensity": 2, "raman_active": false, "kinetic_energy": "Ba 70%, O 16%"}, {"frequency_cm-1": 170, "symmetry": "Eu (⊥ c)", "relative_intensity": 3, "raman_active": false, "kinetic_energy": "O 92%", "motion": "turns VO₄ groups"}, {"frequency_cm-1": 251, "symmetry": "Eu (⊥ c)", "relative_intensity": 9, "raman_active": false, "kinetic_energy": "Ni 47%, O 37%, V 17%"}, {"frequency_cm-1": 374, "symmetry": "Au (∥ c)", "relative_intensity": 6, "raman_active": false, "kinetic_energy": "O 68%, Ni 28%", "motion": "bends VO₄ groups"}, {"frequency_cm-1": 405, "symmetry": "Eu (⊥ c)", "relative_intensity": 8, "raman_active": false, "kinetic_energy": "O 90%", "motion": "bends VO₄ groups"}, {"frequency_cm-1": 728, "symmetry": "Eu (⊥ c)", "relative_intensity": 100, "raman_active": false, "kinetic_energy": "O 65%, V 35%", "motion": "stretches V–O antisymmetrically"}, {"frequency_cm-1": 777, "symmetry": "Au (∥ c)", "relative_intensity": 22, "raman_active": false, "kinetic_energy": "O 87%", "motion": "stretches V–O"}, {"frequency_cm-1": 882, "symmetry": "Au (∥ c)", "relative_intensity": 20, "raman_active": false, "kinetic_energy": "O 80%, V 19%", "motion": "stretches V–O"}, {"frequency_cm-1": 933, "symmetry": "Ag", "relative_intensity": null, "raman_active": true, "kinetic_energy": "O 70%, V 30%", "motion": "stretches V–O antisymmetrically"}], "all_absorbing_lines_cm-1": [81, 90, 170, 233, 251, 371, 374, 405, 416, 728, 777, 882], "their_relative_intensities": [3, 2, 3, 1, 9, 0, 6, 8, 0, 100, 22, 20]}, "structure": {"cell": {"a": 5.021, "c": 22.643}, "sites": [["Ba", "3a", 0, 0, 0], ["Ni", "6c", 0, 0, 0.1694], ["V", "6c", 0, 0, 0.425], ["O", "6c", 0, 0, 0.3516], ["O", "18f", 0.0028, 0.3448, 0.781]], "relaxed_in": "r²SCAN+U (U = 2.4 eV on Ni and 1 eV on V)", "starting_structure": "a measured one from the Crystallography Open Database"}, "ground_state": {"method": "r²SCAN+U", "program": "dft", "energy_above_hull_meV_per_atom": 0, "magnetic_order": "antiferromagnetic"}, "notes_on_the_results": {"notes": ["Perturbation theory here doesn't take r²SCAN+U with spin, so the crystal was relaxed again in PBEsol+U, with a U of 6.2 eV on Ni and 2.4 eV on V. These results are for that crystal, and the structure that is given is the one from which it began. The new cell is 1.5% smaller, and its gap on the k-mesh is 3.12 eV.", "The Born charges, as means over directions and each element's atoms, are 2.86 for Ba, 2.27 for Ni, 3.77 for V and −1.87 for O."]}, "run_times": {"this_property": ["PBEsol+U single point, 2 runs (13 atoms, spin-polarised): 42 s (64 k-points) and 2.6 min (256 k-points) on 4 vCPUs (Intel Xeon).", "PBEsol+U relaxation (13 atoms, 64 k-points, spin-polarised, 7 steps): 3.5 min on 4 vCPUs (Intel Xeon).", "PBEsol+U single point with band energies, 3 runs (13 atoms, 256 k-points, spin-polarised): from 15 s (bands at 69 k-points) to 25 s (bands at 30 k-points) on 16 vCPUs, summing to 63 s.", "PBEsol+U DFPT Γ-point phonons, permittivity and Born charges with their ground state (13 atoms, 64 k-points, 128-point k-mesh for the field's response in a reduced basis, spin-polarised): 6.2 min on 16 vCPUs (Intel Xeon).", "Together these used 2.4 vCPU-hours."]}}